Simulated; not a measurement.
{"formula": "RbYO2", "space_group": "R-3m", "property": "point defect", "of": {"defect": "Cr on Y's site"}, "method": {"name": "DD-RSH-CAM supercell at one k-point, with the atoms held where r²SCAN left them after a search in PBEsol, and corrected for its size", "program": "VASP 6.6.1, with our DFT code for the band gap and the permittivities, and pydefect 0.10.1 for the correction", "known_error": "Only four levels of V to Ni in semiconductors were checked, which were 0.5 eV from measured ones on average and up to 1.2."}, "notes": ["Charges from +4 to −1 were calculated, in a supercell of 48 atoms whose images lie 9.7 Å apart. There, at one mean-value k-point, away from Γ, VASP relaxed 37 defect structures with PBEsol, and then, with r²SCAN, the best at each charge that the defect held. A relaxation stops, often at its first step in the second functional, once it is predicted to gain under 4 meV more in the first or 8 meV in the second, and that gain is counted. One that runs out of steps may have up to 50 meV left. The size correction (after Kumagai and Oba) uses a static permittivity of 9.9 to 16.1 by axis.", "The remaining notes are on the crystal's structure and ground state.", "The gap in r²SCAN is typically 20 to 30% too narrow, by our tests."], "caution": "Some of these results are doubtful; see the notes after them.", "structure": {"cell": {"a": 3.482, "c": 19.517}, "sites": [["Rb", "3a", 0, 0, 0], ["Y", "3b", 0, 0, 0.5], ["O", "6c", 0, 0, 0.2253]], "relaxed_in": "r²SCAN", "starting_structure": "a calculated one from the Materials Project"}, "values": {"stable_charges": null, "transition_levels": null}, "ground_state": {"method": "r²SCAN", "program": "our DFT code", "energy_above_hull_meV_per_atom": 0, "magnetic_order": "none"}, "notes_on_the_results": {"notes": ["VASP then ran DD-RSH-CAM on five of the defect's structures and on the perfect cell, with the atoms held. Those are the states that were stable in r²SCAN or might become so, with any other spin that lay lowest in PBEsol but that neither of the two could hold, and the hybrid hasn't tested any other charge. The valence-band top is the perfect cell's highest level, moved by r²SCAN's step from its k-point to the true top, and the gap of 6.8 eV is DD-RSH-CAM's by our DFT code. DD-RSH-CAM's share of exact exchange falls from 100% at short range to 29% at long range, which is the inverse of the crystal's electronic permittivity, and is half way between at 0.3 Å.", "Its levels in DD-RSH-CAM aren't settled, since not every run finished soundly.", "Counting from the valence-band top, the study from r²SCAN's energies, in HSE06's gap of 5.2 eV, has (+3/+2) at 0.92 eV; (+2/+1) at 1.39 eV; (+1/0) at 1.90 eV; (0/−1) at 4.28 eV. That puts (+3/+2) 4.24 eV, (+2/+1) 3.77 eV, (+1/0) 3.26 eV and (0/−1) 0.88 eV below HSE06's conduction-band bottom.", "These further numbers aren't settled. By DD-RSH-CAM's own states, at +3, +1, 0 and −1, (+3/+1) lies 0.61 eV above the valence-band top, (+1/0) lies 1.67 eV above the valence-band top and (0/−1) lies 1.99 eV below the conduction-band bottom.", "Another form of this crystal is 2 meV per atom lower, so this one may be unstable to a distortion that this supercell can't hold."]}, "run_times": {"this_property": ["Our DFT code, r²SCAN DFPT permittivity and Born charges with their ground state (4 atoms, 196 k-points, further k-points of its own for the field's response): 5 s on 4 vCPUs (Intel Xeon 6975P-C).", "Our DFT code, RPA@r²SCAN dielectric matrix at one q-point with its ground state (4 atoms, 16 k-points, 613 empty bands, 150 eV screening cutoff): 8 s on 4 vCPUs (Intel Xeon).", "Our DFT code, DD-RSH-CAM single point (4 atoms, 81 k-points): 11 s on 16 vCPUs (Intel Xeon).", "Our DFT code, DD-RSH-CAM's screened stand-in single point with band energies (4 atoms, 81 k-points, bands at 2 k-points): 17 s on 16 vCPUs (Intel Xeon).", "Our DFT code, r²SCAN single point (4 atoms, 196 k-points): 5 s on 4 vCPUs (AMD EPYC).", "Our DFT code, HSE06 single point with band energies (4 atoms, 81 k-points, bands at 2 k-points): 13 s on 16 vCPUs (AMD EPYC).", "Our DFT code, r²SCAN single point with band energies (4 atoms, 432 k-points, bands at 4 k-points): 6 s on 4 vCPUs (AMD EPYC).", "Our DFT code, r²SCAN DFPT Γ-point phonons, permittivity and Born charges with their ground state (4 atoms, 196 k-points, further k-points of its own for the field's response): 11 s on 4 vCPUs (AMD EPYC 9R45).", "pydefect, finite-size charge corrections, 31 runs: 2 to 3 s each on 4 vCPUs, summing to 67 s.", "Its runs, timed or not, include those on the perfect crystal, and the semilocal search for the defect's structures."]}}